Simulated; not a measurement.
{"formula": "La4IrSn", "space_group": "C2/c", "property": "Bader charges", "method": {"name": "r²SCAN, with Bader's analysis of the density", "program": "our DFT code", "known_error": "In our tests on over 100 crystals, our DFT code's and VASP's mean charges of an element differed by 0.01 e in the median, and by about 0.3 e at most, in perchlorates, where our DFT code's match a calculation with all the electrons."}, "notes": ["Sites are numbered by element in the order of the structure's list, and are given only where an element's atoms differ by 0.05 e or more.", "A Bader charge is not an oxidation state: in a salt it's usually smaller, and in an alloy it also counts how the atoms share the space.", "Our own script averages the atoms' charges, and gives any maximum of the density on a bond between two like atoms of a non-metal or metalloid to those atoms.", "Electrons between the atoms, as in an electride, count as an atom's unless the density has a maximum there.", "The values leave out spin–orbit coupling."], "structure": {"cell": {"a": 16.223, "b": 5.96, "c": 8.246, "beta": 105.62}, "sites": [["La", "8f", 0.0774, 0.1509, 0.9373], ["La", "8f", 0.1795, 0.3703, 0.638], ["Ir", "4c", 0.25, 0.25, 0], ["Sn", "4e", 0, 0.353, 0.25]], "relaxed_in": "r²SCAN", "starting_structure": "a calculated one from the Alexandria database"}, "values": {"mean_charges_e": {"La": 1.02, "Ir": -2.34, "Sn": -1.76}, "charges_of_unlike_sites_e": {"La1": 0.88, "La2": 1.17}, "mean_basin_volumes_Å3": {"La": 27.8, "Ir": 37.3, "Sn": 43.6}}, "ground_state": {"method": "r²SCAN", "program": "our DFT code", "energy_above_hull_meV_per_atom": 95, "magnetic_order": "none"}, "run_times": {"this_property": ["Our DFT code, r²SCAN single point with Bader charges (12 atoms, 240 k-points): 17 s on 16 vCPUs (AMD EPYC)."]}}